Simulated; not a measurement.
{"formula": "Mg3Ni2Pd", "space_group": "P4/mmm", "property": "relaxed structure and formation energy", "method": {"name": "r²SCAN", "program": "dft", "known_error": "On magnetic metals in our tests, it missed measured formation enthalpies by 0.08 eV per atom and volumes by 2% on average. Its competing phases and elements may have used any of our builds. Put on one zero, their energies agreed within 0.13 meV per atom in nine of ten, but about one magnetic run in fifty ended in another state."}, "notes": ["A learned potential took the relaxation's first steps, and DFT finished it. No distortion of lower symmetry was looked for, except any that an order of spins or orbitals brings, so the crystal may be unstable against one.", "The hull is built from a list of measured and predicted phases of these elements, in the same method. Most of those were relaxed by a learned potential and then loosely by DFT, which in a few left the potential's cell as it was.", "In our tests the cohesive energies of 22 transition metals missed by 0.4 eV per atom on average, and a compound carries its elements' errors in proportion.", "The states at the Fermi level are averaged over about 0.1 eV.", "A label such as Mg1 counts that element's sites, in the structure's order.", "The formation energy is relative to hcp Mg, ferromagnetic fcc Ni and fcc Pd (ferromagnetic in r²SCAN, unlike the real metal; the moments lower that metal by about 10 meV per Pd atom).", "Our list of phases has no other structure of this formula, so none was compared."], "caution": "Some of these results are doubtful; see the notes after them.", "structure": {"cell": {"a": 3.063, "c": 9.211}, "sites": [["Mg", "1a", 0, 0, 0], ["Mg", "2g", 0, 0, 0.3235], ["Ni", "2h", 0.5, 0.5, 0.1599], ["Pd", "1d", 0.5, 0.5, 0.5]], "relaxed_in": "r²SCAN", "before_relaxation": {"source": "a calculated one from the Alexandria database", "space_group": "P4/mmm", "cell": {"a": 3.012, "c": 9.801}, "sites": [["Mg", "1a", 0, 0, 0], ["Mg", "2g", 0, 0, 0.3232], ["Ni", "2h", 0.5, 0.5, 0.1604], ["Pd", "1d", 0.5, 0.5, 0.5]]}}, "values": {"formation_energy_eV_per_atom": -0.293, "energy_above_hull_meV_per_atom": 54, "cohesive_energy_eV_per_atom": 3.38, "band_gap_eV": 0.0, "states_at_fermi_level_per_eV_per_atom": 0.31, "unenhanced_sommerfeld_coefficient_mJ_per_K2_per_mol_of_atoms": 0.74, "density_g_per_cm3": 5.7, "volume_Å3_per_atom": 14.4, "magnetic_order": "ferromagnetic", "kind_of_order_is_decided_in_this_method": true, "net_moment_μB_per_formula_unit": 0.5, "dimensions_of_bonding": 3, "is_polar": false, "nearest_neighbours_Å": {"Mg–Ni": 2.62, "Mg–Pd": 2.71}, "neighbours": {"Mg1": "8 Ni at 2.62 Å and 6 Mg (2 at 2.98 and 4 at 3.06 Å)", "Mg2": "4 Ni at 2.64 Å, 4 Pd at 2.71 Å and 5 Mg (1 at 2.98 and 4 at 3.06 Å)", "Ni": "8 Mg (4 at 2.62 and 4 at 2.64 Å), 5 Ni (1 at 2.95 and 4 at 3.06 Å) and 1 Pd at 3.13 Å", "Pd": "8 Mg at 2.71 Å, 4 Pd at 3.06 Å and 2 Ni at 3.13 Å"}, "lowest_mixture_of_other_formulas": [{"formula": "MgNi2", "space_group": "P6_3/mmc", "share_of_atoms": 0.5, "formation_energy_eV_per_atom": -0.167, "structure_is_from": "the Materials Project"}, {"formula": "Mg2Pd", "space_group": "Fd-3m", "share_of_atoms": 0.5, "formation_energy_eV_per_atom": -0.528, "structure_is_from": "the Materials Project"}], "energy_above_that_mixture_meV_per_atom": 54}, "notes_on_the_results": {"notes": ["DFT often gives a metal weak moments that the real one lacks, so this one's may not be real."]}, "run_times": {"relaxation_and_ground_state": ["The learned potential PET-OMat, first guess at the structure, which DFT may not use (6 atoms): 11 s on 4 vCPUs (AMD EPYC).", "r²SCAN single point, 11 runs: from 5 s (6 atoms, 384 k-points, light settings) to 34 s (12 atoms, 192 k-points, spin-polarised, light settings) on 4 vCPUs (AMD EPYC), summing to 3.0 min.", "r²SCAN single point (12 atoms, 512 k-points, spin-polarised): 16 s on 16 vCPUs (AMD EPYC).", "r²SCAN relaxation, 4 runs (spin-polarised): from 10 s (6 atoms, 1,014 k-points, 4 steps) to 44 s (12 atoms, 512 k-points, 6 steps) on 16 vCPUs (AMD EPYC), summing to 76 s.", "r²SCAN single point, 7 runs (12 atoms, spin-polarised, light settings): from 27 s (192 k-points) to 3.2 min (200 k-points) on 4 vCPUs (AMD EPYC), summing to 6.7 min.", "r²SCAN single point (24 atoms, 96 k-points, spin-polarised, light settings): 36 s on 16 vCPUs (AMD EPYC).", "r²SCAN single point with band energies (6 atoms, 1,024 k-points, bands at 234 k-points, spin-polarised): 17 s on 16 vCPUs (Intel Xeon).", "Together these used 78 vCPU-minutes."]}}